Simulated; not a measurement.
{"formula": "SrCa2SnO", "space_group": "P4/mmm", "property": "orbital make-up of the electronic states", "method": {"name": "r²SCAN, with Löwdin's projections of the states", "program": "our DFT code", "known_error": "In our tests on 61 crystals, our DFT code and VASP agreed within 0.05 eV on a centre and 1 point on a share nine times in ten, but another choice of orbitals often changes a share by 10 to 60% of itself, and typically moves a centre by 0.1 eV, or by 0.3 for an early metal's d and 0.7 for a metal's p."}, "notes": ["Our DFT code projects the states on free atoms' orbitals, made orthogonal by Löwdin's method, and our own script averages over energy, so counts and shares are approximate.", "A shell's centre is the mean energy of the middle 80% of its filled states, over all its element's atoms, and its marks are the means around their 10% and 90% points. Its count includes its share of the bonds, so a formally empty shell has one too.", "What a shell has below the lowest energy that is counted, as in the 2s bands of N, O and F, is left out, so its count can be short.", "Energies are from the Fermi level, and states are counted down to −12 eV, or −17 for Sn 5s. A shell may have gaps between its marks, so its centre is a mean and needn't be a level. Weight in a distant band can pull a mark far out, and the centre too.", "Densities of states are of both spins, and are converged to about 5%, except beside narrow peaks and in dips. Those at the Fermi level are averaged over about 0.1 eV, so beside a steep edge they take in its tail.", "The rest of the states lies in shells that aren't named, such as most elements' outer s, or in no orbital, as between the atoms. Most metals' empty p shells aren't projected on, so their neighbours' counts and shares take in part of that weight.", "The empty d shells of Sr and Ca are projected on for the shares, and not for the counts.", "The d shells of Sr and Ca are wide enough to take in part of the neighbours' states, so their weight at the Fermi level can be too high.", "These states are calculated without spin–orbit coupling, which would split Sn 5p."], "caution": "The crystal's structure or ground state is in some doubt; see the notes after the results.", "structure": {"cell": {"a": 4.885, "c": 5.039}, "sites": [["Sr", "1a", 0, 0, 0], ["Ca", "2e", 0, 0.5, 0.5], ["Sn", "1c", 0.5, 0.5, 0], ["O", "1b", 0, 0, 0.5]], "relaxed_in": "r²SCAN", "starting_structure": "a calculated one, made by putting other elements into a structure from the Materials Project or the Crystallography Open Database and relaxing it with the learned potential PET-OMat"}, "values": {"filled_shells": {"Sn 5s": {"electrons_per_atom": 1.7, "centre_eV": -7.15, "lower_mark_eV": -7.5, "upper_mark_eV": -6.2}, "Sn 5p": {"electrons_per_atom": 4.5, "centre_eV": -1.7, "lower_mark_eV": -2.6, "upper_mark_eV": -1.0}, "O 2p": {"electrons_per_atom": 5.4, "centre_eV": -4.88, "lower_mark_eV": -5.4, "upper_mark_eV": -4.2}}, "states_at_the_fermi_level_per_eV_per_atom": 0.005, "mean_states_per_eV_per_atom_in_ranges_from_the_fermi_level": {"−1.5 to 0 eV": 0.33, "−0.3 to 0 eV": 0.009, "0 to 0.3 eV": 0.014, "0 to 1.5 eV": 0.32}, "shares_at_the_fermi_level_percent": {"Sn 5p": 41, "Ca 3d": 34, "Sr 4d": 16, "O 2p": 1, "the rest": 8}, "states_at_the_fermi_level_per_eV_per_atom_of_its_element": {"Sr 4d": 0.004, "Ca 3d": 0.004, "Sn 5s": 0.0, "Sn 5p": 0.011, "O 2p": 0.0}}, "ground_state": {"method": "r²SCAN", "program": "our DFT code", "energy_above_hull_meV_per_atom": 29, "magnetic_order": "none"}, "notes_on_the_results": {"notes": ["Within 1.5 eV of the Fermi level the density of states, per eV and atom and averaged over about 0.1 eV, is highest (1.21) at the upper end of that range. Within 1.5 eV of the Fermi level it is lowest (0.005) at −0.05 eV.", "The remaining notes are on the crystal's structure and ground state.", "The ground state's bands, in r²SCAN, touch or overlap only slightly, and that functional can close a real gap."]}, "run_times": {"this_property": ["Our DFT code, r²SCAN single point with density of states, 2 runs (5 atoms, 7×7×7 k-mesh, 2,548-point k-mesh for the density of states): 25 to 26 s each on 4 vCPUs (AMD EPYC).", "Of these, the runs added for the analysis of the shells (methods run: r²SCAN) used 1.7 vCPU-minutes.", "Of these, the runs added for the analysis of the Fermi level (methods run: r²SCAN) used 1.7 vCPU-minutes.", "A calculation may also rest on runs that weren't added for it."]}}